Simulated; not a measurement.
{"formula": "Cr2AlC", "space_group": "P6_3/mmc", "property": "relaxed structure and ground state", "method": {"name": "BLYP", "program": "dft", "in_general": "The crystal is relaxed with density functional theory in a plane-wave PAW code, using BLYP, a GGA functional, with spin. DFT starts from a learned potential's guess (PET-MAD or PET-OMat) where that lies near the starting structure, and from the starting structure too where the guess goes far. A few collinear magnetic orders are tried wherever a moment survives, and the relaxation keeps the starting symmetry unless such an order lowers it. All this is at 0 K, for perfectly ordered crystals, without zero-point energy, spin–orbit coupling, a Hubbard U or long-range dispersion forces."}, "caution": "Some of these results are doubtful; see the notes after them.", "structure": {"cell": {"a": 2.895, "c": 12.763}, "sites": [["Cr", "4f", "1/3", "2/3", 0.5847], ["Al", "2c", "1/3", "2/3", 0.25], ["C", "2a", 0, 0, 0]], "relaxed_in": "BLYP", "starting_structure": "a calculated one from the Materials Project", "before_relaxation": {"space_group": "P6_3/mmc", "cell": {"a": 2.825, "c": 12.601}, "sites": [["Cr", "4f", "1/3", "2/3", 0.5851], ["Al", "2c", "1/3", "2/3", 0.25], ["C", "2a", 0, 0, 0]]}}, "values": {"volume_Å3_per_atom": 11.58, "density_g_per_cm3": 5.13, "formation_energy_eV_per_atom": -0.143, "band_gap_eV": 0.0, "magnetic_order": "antiferromagnetic", "net_spin_moment_μB_per_formula_unit": 0.0, "largest_atomic_spin_moment_μB": 0.68}, "notes_on_the_results": {"notes": ["Relaxed Cr₂AlC: space group P6_3/mmc, 8 atoms in the primitive cell, 11.58 Å³ per atom, 5.13 g/cm³", "Neighbours: Cr has 3 C at 1.99 Å, 3 Al at 2.69 Å and 9 Cr (3 at 2.73 and 6 at 2.89 Å). Al has 6 Cr at 2.69 Å and 6 Al at 2.89 Å [anticuboctahedron]. C has 6 Cr at 1.99 Å [CCr₆ octahedron, angles 87 to 93°].", "Formation energy: −0.143 eV per atom, from antiferromagnetic bcc Cr (space group Im-3m), fcc Al (space group Fm-3m) and graphite (space group P6_3/mmc).", "Magnetism: antiferromagnetic, with no net moment. Spins are opposed in 2/3 of the Cr–Cr pairs at 2.73 Å and in 2/3 at 2.89 Å. The spins form alternating (110) layers, 1.4 Å apart. The moments within atomic spheres, whose radii are about 0.4 of each atom's shortest bond and so grow with it, are Cr ±0.68 μB.", "This is the lowest state found from 16 collinear starts. On the structure relaxed from parallel spins, rougher runs with fewer k-points give the states these energies in meV per Cr, by the share of Cr–Cr pairs that are opposed: this order (2/3 at 2.72 Å), −10.1; 1/3 at 2.72 Å (0.4 μB on Cr), −2.8; no moments, 0. With each relaxed and with the full k-points, this state lies 11.0 meV per Cr below the state without moments.", "This order shifts atoms by up to 0.01 Å, which is averaged out in the structure above.", "Band gap (BLYP): none, so it is a metal. The density of states at the Fermi level, averaged over about 0.1 eV, is 0.71 per eV per atom."]}, "run_times": {"this_calculation": ["BLYP single point, 17 runs: from 7 s (8 atoms, 128 k-points, spin-polarised) to 32 s (16 atoms, 216 k-points, spin-polarised, light settings) on 4 vCPUs (Intel Xeon), summing to 4.7 min.", "BLYP single point (16 atoms, 600 k-points, spin-polarised): 10 s on 16 vCPUs (AMD EPYC).", "BLYP relaxation, 4 runs (8 atoms): from 10 s (507 k-points, 5 steps) to 43 s (432 k-points, spin-polarised, 9 steps) on 4 vCPUs (Intel Xeon), summing to 92 s.", "BLYP relaxation (16 atoms, 216 k-points, spin-polarised, 5 steps): 14 s on 16 vCPUs (AMD EPYC).", "BLYP single point, 2 runs (8 atoms, 432 k-points, spin-polarised, light settings): 37 to 60 s each on 4 vCPUs (Intel Xeon).", "BLYP single point, 2 runs (8 atoms, 432 k-points, spin-polarised, light settings): 12 to 37 s each on 16 vCPUs (AMD EPYC).", "BLYP single point with band energies (16 atoms, 600 k-points, bands at 214 k-points, spin-polarised): 27 s on 16 vCPUs (AMD EPYC).", "Together these used 58 vCPU-minutes."]}}